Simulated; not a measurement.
{"formula": "Sr5Ti2N6", "space_group": "P-1", "property": "spin–orbit splittings at the band edges", "method": {"name": "r²SCAN with spin–orbit coupling", "program": "dft", "known_error": "In our tests on 11 semiconductors with no atom heavier than tellurium, r²SCAN's split-off energies were typically 5% under the measured ones (in Carrier and Wei, arXiv:cond-mat/0403409), while its gaps are usually too narrow, and its spin splittings have had only one test against measurement (Sakano et al., arXiv:1205.3005)."}, "notes": ["The bands, and so the gap, were made self-consistent with spin–orbit coupling, with no atom moved.", "The crystal has an inversion, which with time reversal keeps every level twofold, so no band's spins are split.", "Coordinates of k are in the reciprocal axes of the conventional cell.", "The remaining notes are on the crystal's structure and ground state.", "The gap in r²SCAN is typically 20 to 30% too narrow, by our tests."], "caution": "The crystal's structure or ground state is in some doubt; see the notes after the results.", "structure": {"cell": {"a": 6.194, "b": 9.22, "c": 9.28, "alpha": 106.29, "beta": 103.01, "gamma": 107.67}, "sites": [["Sr", "2i", 0.0352, 0.2096, 0.0392], ["Sr", "2i", 0.1429, 0.3536, 0.4402], ["Sr", "2i", 0.1862, 0.9339, 0.3969], ["Sr", "2i", 0.1872, 0.4922, 0.8554], ["Sr", "2i", 0.4422, 0.0901, 0.871], ["Ti", "2i", 0.4226, 0.6497, 0.3034], ["Ti", "2i", 0.4582, 0.7422, 0.7044], ["N", "2i", 0.2209, 0.6713, 0.136], ["N", "2i", 0.2396, 0.7654, 0.8127], ["N", "2i", 0.2565, 0.0637, 0.1928], ["N", "2i", 0.2587, 0.1912, 0.65], ["N", "2i", 0.2822, 0.6835, 0.4763], ["N", "2i", 0.4503, 0.4344, 0.262]], "relaxed_in": "r²SCAN", "starting_structure": "a guess, made by putting other elements into another crystal's structure, and relaxing or resizing it with learned potentials"}, "values": {"r²SCAN_gap_without_the_coupling_eV": 1.9, "r²SCAN_gap_with_the_coupling_eV": 1.91, "valence_top_at": "zone-boundary point k = (0, 0.5, −0.5)", "conduction_bottom_at": "Γ", "valence_spin_splitting_meV": 0, "valence_spin_splitting_coefficient_α_eV_Å": 0, "conduction_spin_splitting_meV": 0, "conduction_spin_splitting_coefficient_α_eV_Å": 0}, "ground_state": {"method": "r²SCAN", "program": "dft", "energy_above_hull_meV_per_atom": 0, "magnetic_order": "none"}, "notes_on_the_results": {"notes": ["Without the coupling, neither edge is a threefold level that lies clear of the other bands, so no split-off energy is given.", "The remaining notes are on the crystal's structure and ground state.", "Learned potentials relaxed some other structures of this formula and put them higher, and DFT didn't calculate them, so one may still be lower."]}, "run_times": {"this_property": ["r²SCAN+SOC single point with band energies (26 atoms, 24 k-points, with a search for the band edges over many further k-points): 41 s on 16 vCPUs (AMD EPYC)."]}}